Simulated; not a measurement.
{"formula": "Hf3MnRh2", "space_group": "P4/mmm", "property": "Bader charges", "method": {"name": "r²SCAN, with Bader's analysis of the density", "program": "our DFT code", "known_error": "In our tests on over 100 crystals, our DFT code's and VASP's mean charges of an element differed by 0.01 e in the median, and by about 0.3 e at most, in perchlorates, where our DFT code's match a calculation with all the electrons."}, "notes": ["Sites are numbered by element in the order of the structure's list, and are given only where an element's atoms differ by 0.05 e or more.", "A Bader charge is not an oxidation state: in a salt it's usually smaller, and in an alloy it also counts how the atoms share the space.", "Our own script averages the atoms' charges, and gives any maximum of the density on a bond between two like atoms of a non-metal or metalloid to those atoms.", "Electrons between the atoms, as in an electride, count as an atom's unless the density has a maximum there.", "The values leave out spin–orbit coupling."], "values": {"mean_charges_e": {"Hf": 1.45, "Mn": -1.14, "Rh": -1.61}, "charges_of_unlike_sites_e": {"Hf1": 1.64, "Hf2": 1.36}, "mean_basin_volumes_Å3": {"Hf": 13.6, "Mn": 17.2, "Rh": 20.9}}, "structure": {"cell": {"a": 3.237, "c": 9.527}, "sites": [["Hf", "1a", 0, 0, 0], ["Hf", "2g", 0, 0, 0.3417], ["Mn", "1d", 0.5, 0.5, 0.5], ["Rh", "2h", 0.5, 0.5, 0.1643]], "relaxed_in": "r²SCAN", "starting_structure": "a calculated one from the Alexandria database"}, "ground_state": {"method": "r²SCAN", "program": "our DFT code", "energy_above_hull_meV_per_atom": 29, "magnetic_order": "none"}, "run_times": {"this_property": ["Our DFT code, r²SCAN single point with Bader charges (6 atoms, 864 k-points): 21 s on 4 vCPUs (AMD EPYC)."]}}